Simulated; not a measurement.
{"formula": "BaGd2Sc2O7", "space_group": "P4_2/mnm", "property": "band gap", "method": {"name": "HSE06, without phonons or spin–orbit coupling", "program": "dft", "known_error": "In our tests on crystals other than halides to which it gave 4 to 6 eV, HSE06 missed 14 measured band gaps by 0.4 eV on average, nearly always too narrow, and 28 edges of absorption by as much, either way."}, "notes": ["HSE06's band edges were sought on its k-mesh, at points where the ground state's bands lie at or near their edges, and where its own levels pointed to a narrower gap. So a place that symmetry doesn't fix is usually taken from those bands, and is only rough.", "HSE06 with spin–orbit coupling isn't set up here for magnets.", "Coordinates of k are in the reciprocal axes of the conventional cell.", "The remaining notes are on the crystal's structure and ground state.", "r²SCAN can choose the wrong magnetic order, or give one to a crystal that really has none."], "caution": "The crystal's structure or ground state is in some doubt; see the notes after the results.", "structure": {"cell": {"a": 5.78, "c": 19.909}, "sites": [["Ba", "4f", 0.2387, 0.2387, 0], ["Gd", "8j", 0.2195, 0.2195, 0.1854], ["Sc", "8j", 0.2406, 0.2406, 0.3958], ["O", "4e", 0, 0, 0.0951], ["O", "4e", 0, 0, 0.3667], ["O", "4g", 0.2859, 0.7141, 0], ["O", "8h", 0, 0.5, 0.1171], ["O", "8j", 0.3207, 0.3207, 0.2876]], "relaxed_in": "r²SCAN", "starting_structure": "a calculated one from the Materials Project"}, "values": {"band_gap_eV": 5.25, "gap_type": "indirect", "valence_top_at": "near k = (0.25, 0.25, 0)", "conduction_bottom_at": "Γ", "least_direct_gap_eV": 5.35, "least_direct_gap_at": "Γ", "band_gap_with_spin_orbit_eV": null}, "ground_state": {"method": "r²SCAN", "program": "dft", "energy_above_hull_meV_per_atom": 0, "band_gap_eV": 4.11, "magnetic_order": "antiferromagnetic", "kind_of_order_is_decided_in_this_method": false}, "notes_on_the_results": {"notes": ["The remaining notes are on the crystal's structure and ground state.", "The magnetic order is undecided, since the lowest states are too close to rank with confidence.", "The gap depends on the order: in r²SCAN and on the same k-points, another state, with a net moment of 3.5 μB per formula unit, has a gap that is 0.07 eV narrower."]}, "run_times": {"this_property": ["HSE06 single point with band energies (48 atoms, 16 k-points, bands at 4 k-points, spin-polarised): 1.7 min on 32 vCPUs (AMD EPYC)."]}}